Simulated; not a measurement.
{"formula": "Ba2SmInSe5", "space_group": "Cmc2_1", "property": "the band gap in the modified Becke–Johnson potential, a semilocal stand-in for a hybrid", "method": {"name": "the mBJ potential, starting from the crystal as relaxed in r²SCAN+rVV10", "program": "VASP 6.6.1", "run_in": "mBJ", "in_general": "Tran and Blaha's potential (2009) is made for gaps. It is self-consistent on the ground state's structure and magnetic order, without spin–orbit coupling. In our tests against measured gaps, it erred by 0.2 eV without bias for 29 common s–p semiconductors, where r²SCAN was 0.55 too low. mBJ averaged 0.7 too low for wide-gap insulators, 0.4 for empty d shells and 1.3 for copper(I). Open d shells can be far off. VASP gives the potential and its levels, and our own scripts find the band edges.", "caveats": ["The authors of mBJ fitted its two parameters to the measured band gaps of 23 solids, and this crystal may have been among them.", "Our PAW files hold the 4f electrons of Sm in the core, as those of a trivalent ion, so its 4f moments and levels are left out unless a method treats that shell by name."]}, "structure": {"cell": {"a": 4.302, "b": 18.905, "c": 13.325}, "sites": [["Ba", "4a", 0, 0.1164, 0], ["Ba", "4a", 0, 0.1312, 0.3675], ["Sm", "4a", 0, 0.211, 0.6646], ["In", "4a", 0, 0.4486, 0.2449], ["Se", "4a", 0, 0.0481, 0.6322], ["Se", "4a", 0, 0.2909, 0.021], ["Se", "4a", 0, 0.3143, 0.3158], ["Se", "4a", 0, 0.3588, 0.6813], ["Se", "4a", 0, 0.4948, 0.9166]], "relaxed_in": "r²SCAN+rVV10", "starting_structure": "a measured one from the Crystallography Open Database"}, "values": {"band_gap_in_mBJ_in_eV": 1.87, "excess_of_the_least_direct_gap_over_the_band_gap_in_mBJ_in_eV": 0}, "notes_on_the_results": {"notes": ["Band gap in mBJ, by VASP, on the structure that r²SCAN+rVV10 gave: 1.87 eV, direct, at Γ.", "The potential's strength c, which follows from the cell's mean of |∇ρ|/ρ, is 1.24. Becke and Johnson's own potential has c = 1.", "Band gap in r²SCAN+rVV10 itself, by our DFT code in the ground state: 1.51 eV, direct, at Γ."]}, "run_times": {"this_calculation": ["VASP, mBJ ground state and band-edge search (18 atoms, 20 k-points): 10 min on 16 vCPUs (AMD EPYC)."]}}